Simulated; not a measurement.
{"formula": "PbEr2Se4", "space_group": "Pnma", "property": "orbital make-up of the electronic states", "method": {"name": "r²SCAN+rVV10, with Löwdin's projections of the states", "program": "our DFT code", "known_error": "In our tests on 61 crystals, our DFT code and VASP agreed within 0.05 eV on a centre and 1 point on a share nine times in ten, but another choice of orbitals often changes a share by 10 to 60% of itself, and typically moves a centre by 0.1 eV, or by 0.3 for an early metal's d and 0.7 for a metal's p."}, "notes": ["Our DFT code projects the states on free atoms' orbitals, made orthogonal by Löwdin's method, and our own script averages over energy, so counts and shares are approximate.", "A shell's centre is the mean energy of the middle 80% of its filled states, over all its element's atoms, and its marks are the means around their 10% and 90% points. Its count includes its share of the bonds, so a formally empty shell has one too.", "Energies are from the valence-band top, and states are counted down to −17 eV. A shell may have gaps between its marks, so its centre is a mean and needn't be a level. Weight in a distant band can pull a mark far out, and the centre too.", "The shares of the highest filled and the lowest empty state are means over any states that are degenerate with them. Those within 0.3 eV can differ, since a flatter band nearby can outweigh that state.", "The rest of the states lies in shells that aren't named, such as most elements' outer s, or in no orbital, as between the atoms. Most metals' empty p shells aren't projected on, so their neighbours' counts and shares take in part of that weight.", "The d shell of Er is wide enough to take in part of the neighbours' states, so its weight in the filled states can be too high.", "These states are calculated without spin–orbit coupling, which would split Pb 6p and Se 4p.", "The remaining notes are on the crystal's structure and ground state.", "Er is calculated as trivalent, with its 4f electrons held in the core, so their moment and levels are left out. Its PAW file is pslibrary's, regenerated with an added f projector that was set by agreement with VASP.", "The gap in r²SCAN+rVV10 is usually too narrow, but the 4f levels that are left out, above all Pr's and Tb's, can really lie inside a wide gap, and make the real one narrower still.", "With spin–orbit coupling a gap in r²SCAN+rVV10 is usually too narrow, so it needn't be nearer the real one than the gap without.", "The ground state's values with spin–orbit coupling are our DFT code's without it, plus the changes that VASP finds in r²SCAN, since our DFT code can't add it with our PAW files that hold 4f electrons in the core."], "caution": "The crystal's structure or ground state is in some doubt; see the notes after the results.", "values": {"filled_shells": {"Pb 6s": {"electrons_per_atom": 2.0, "centre_eV": -7.17, "lower_mark_eV": -8.6, "upper_mark_eV": -1.7}, "Pb 6p": {"electrons_per_atom": 1.4, "centre_eV": null, "lower_mark_eV": null, "upper_mark_eV": -1.4}, "Er 5d": {"electrons_per_atom": 1.8, "centre_eV": null, "lower_mark_eV": null, "upper_mark_eV": -1.0}, "Se 4p": {"electrons_per_atom": 4.7, "centre_eV": -1.91, "lower_mark_eV": -3.5, "upper_mark_eV": -0.6}}, "shares_within_0.3_eV_of_the_valence_band_top_percent": {"Se 4p": 90, "Er 5d": 4, "Pb 6s": 2, "Pb 6p": 2, "the rest": 2}, "shares_within_0.3_eV_of_the_conduction_band_bottom_percent": {"Er 5d": 51, "Pb 6p": 30, "Se 4p": 9, "the rest": 10}, "shares_of_the_highest_filled_state_percent": {"Se 4p": 94, "Er 5d": 3, "Pb 6p": 1, "the rest": 2}, "shares_of_the_lowest_empty_state_percent": {"Er 5d": 78, "Se 4p": 6, "Pb 6p": 2, "the rest": 14}}, "structure": {"cell": {"a": 12.437, "b": 4.065, "c": 14.839}, "sites": [["Pb", "4c", 0.2216, 0.25, 0.1682], ["Er", "4c", 0.0588, 0.25, 0.3921], ["Er", "4c", 0.0826, 0.25, 0.9019], ["Se", "4c", 0.0917, 0.25, 0.5775], ["Se", "4c", 0.2936, 0.25, 0.8306], ["Se", "4c", 0.3707, 0.25, 0.5285], ["Se", "4c", 0.4812, 0.25, 0.2867]], "relaxed_in": "r²SCAN+rVV10", "starting_structure": "a calculated one from the Materials Project"}, "ground_state": {"method": "r²SCAN+rVV10", "program": "our DFT code", "energy_above_hull_meV_per_atom": 8, "magnetic_order_without_4f_moments": "none"}, "notes_on_the_results": {"notes": ["Part of Pb 6p lies far down, among the s bands, which pull its lower mark down to −11.8 eV, and can pull its centre too, which comes out at −3.72 eV, so neither is given as a value.", "Part of Er 5d lies far down, among the s bands, which pull its lower mark down to −11.8 eV, and can pull its centre too, which comes out at −3.21 eV, so neither is given as a value.", "The remaining notes are on the crystal's structure and ground state.", "Learned potentials relaxed some other structures of this formula and put them higher, and DFT didn't calculate them, so one may still be lower.", "The ground state's band edges weren't searched for again with spin–orbit coupling, so its gap with that may be too wide."]}, "run_times": {"this_property": ["Our DFT code, r²SCAN+rVV10 single point with density of states (28 atoms, 54 k-points, 280-point k-mesh for the density of states): 2.5 min on 16 vCPUs (AMD EPYC)."]}}